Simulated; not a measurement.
{"series": "Ions by the loss of X from SX2, in the gas", "what_changes": "the ligand X", "about": "These values are gathered from the members' own records, and the series may have further members that aren't given here. A pair of members is compared in the methods that have both. The methods disagree on it if two put it in opposite orders, each by more than any stated margin, and it's otherwise too close to tell if one is within that margin. Signs are counted likewise. A percentage is null where the mean size is within the margin. Agreement between methods doesn't show that they're right.", "quantities": [{"quantity": "the threshold at 0 K of dissociative attachment, with the electron on what is lost, in eV", "methods_and_checks": ["A threshold is the least energy that an electron has to bring for the parts at rest, with no barrier or resonance calculated, and a negative one means that the step gives out energy. Single points in PySCF, in a triple-zeta basis with diffuse functions (quadruple zeta for CCSD(T)), on ωB97X-D3(BJ) structures, with a shared spin–orbit shift and, unless the value is vertical, zero-point energy. A member may never have been made. Each ion has the lowest form that any start reached. Other isomers weren't searched for, and may lie lower. Thresholds of attachment aren't checked against measurements."], "members": [{"member": "e⁻ + H2S → SH + H⁻ (X = H)", "ωB97M-V": 3.1, "PBE0-D3(BJ)": 3.17, "r²SCAN-D4": 3.09, "B2GP-PLYP-D3(BJ)": 3.22, "CCSD(T)": 3.12}, {"member": "e⁻ + SF2 → SF + F⁻ (X = F)", "ωB97M-V": 0.55, "PBE0-D3(BJ)": 0.52, "r²SCAN-D4": 0.52, "B2GP-PLYP-D3(BJ)": 0.35, "CCSD(T)": 0.45}, {"member": "e⁻ + SCl2 → SCl + Cl⁻ (X = Cl)", "ωB97M-V": -0.96, "PBE0-D3(BJ)": -0.92, "r²SCAN-D4": -0.98, "B2GP-PLYP-D3(BJ)": -1.04, "CCSD(T)": -1.01}, {"member": "e⁻ + SBr2 → SBr + Br⁻ (X = Br)", "ωB97M-V": -1.21, "PBE0-D3(BJ)": -1.16, "r²SCAN-D4": -1.23, "B2GP-PLYP-D3(BJ)": -1.24, "CCSD(T)": -1.25}, {"member": "e⁻ + SI2 → SI + I⁻ (X = I)", "ωB97M-V": -1.4, "PBE0-D3(BJ)": -1.36, "r²SCAN-D4": -1.46, "B2GP-PLYP-D3(BJ)": -1.36, "CCSD(T)": -1.41}, {"member": "e⁻ + S(NH2)2 → H2NS + NH2⁻ (X = NH2, amido)", "ωB97M-V": 1.88, "PBE0-D3(BJ)": 1.94, "r²SCAN-D4": 1.8, "B2GP-PLYP-D3(BJ)": 1.78, "CCSD(T)": 1.77}, {"member": "e⁻ + S(NMe2)2 → S(NMe2) + NMe2⁻ (X = NMe2, dimethylamido)", "ωB97M-V": 1.6, "PBE0-D3(BJ)": 1.56, "r²SCAN-D4": 1.38, "B2GP-PLYP-D3(BJ)": 1.53, "CCSD(T)": 1.6}, {"member": "e⁻ + S(NEtMe)2 → S(NEtMe) + NEtMe⁻ (X = NEtMe, ethylmethylamido)", "ωB97M-V": 1.46, "PBE0-D3(BJ)": 1.42, "r²SCAN-D4": 1.23, "B2GP-PLYP-D3(BJ)": 1.38, "CCSD(T)": 1.45}, {"member": "e⁻ + S(NEt2)2 → S(NEt2) + NEt2⁻ (X = NEt2, diethylamido)", "ωB97M-V": 1.33, "PBE0-D3(BJ)": 1.28, "r²SCAN-D4": 1.07, "B2GP-PLYP-D3(BJ)": 1.24}, {"member": "e⁻ + S(OH)2 → S(OH) + OH⁻ (X = OH, hydroxo)", "ωB97M-V": 1.47, "PBE0-D3(BJ)": 1.49, "r²SCAN-D4": 1.42, "B2GP-PLYP-D3(BJ)": 1.3, "CCSD(T)": 1.34}, {"member": "e⁻ + S(OMe)2 → S(OMe) + OCH3⁻ (X = OMe, methoxo)", "ωB97M-V": 1.25, "PBE0-D3(BJ)": 1.19, "r²SCAN-D4": 1.11, "B2GP-PLYP-D3(BJ)": 1.16, "CCSD(T)": 1.21}, {"member": "e⁻ + S(OEt)2 → S(OEt) + OEt⁻ (X = OEt, ethoxo)", "ωB97M-V": 1.13, "PBE0-D3(BJ)": 1.07, "r²SCAN-D4": 0.98, "B2GP-PLYP-D3(BJ)": 1.03, "CCSD(T)": 1.1}, {"member": "e⁻ + S(OiPr)2 → S(OiPr) + OiPr⁻ (X = OiPr, isopropoxo)", "ωB97M-V": 1.05, "PBE0-D3(BJ)": 1.0, "r²SCAN-D4": 0.89, "B2GP-PLYP-D3(BJ)": 0.94, "CCSD(T)": 1.01}, {"member": "e⁻ + S(OtBu)2 → S(OtBu) + OtBu⁻ (X = OtBu, tert-butoxo)", "ωB97M-V": 1.02, "PBE0-D3(BJ)": 0.97, "r²SCAN-D4": 0.87, "B2GP-PLYP-D3(BJ)": 0.91}], "agreement": {"margin": 0.05, "all methods": {"on_each_member's_sign": {"agree": 14, "disagree": 0}, "on_each_pair's_order": {"agree": 87, "disagree": 1, "too_close_to_tell": 3}}, "PBE0-D3(BJ) against ωB97M-V": {"on_each_member's_sign": {"agree": 14, "disagree": 0}, "on_each_pair's_order": {"agree": 89, "disagree": 0, "too_close_to_tell": 2}, "mean_difference": -0.00714, "mean_absolute_difference_as_percent_of_the_mean_size": 3.4, "mean_absolute_difference_in_changes_between_members_as_percent_of_their_mean_size": 4.1}, "r²SCAN-D4 against ωB97M-V": {"on_each_member's_sign": {"agree": 14, "disagree": 0}, "on_each_pair's_order": {"agree": 87, "disagree": 0, "too_close_to_tell": 4}, "mean_difference": -0.113, "mean_absolute_difference_as_percent_of_the_mean_size": 8.1, "mean_absolute_difference_in_changes_between_members_as_percent_of_their_mean_size": 7.3}, "B2GP-PLYP-D3(BJ) against ωB97M-V": {"on_each_member's_sign": {"agree": 14, "disagree": 0}, "on_each_pair's_order": {"agree": 89, "disagree": 0, "too_close_to_tell": 2}, "mean_difference": -0.0764, "mean_absolute_difference_as_percent_of_the_mean_size": 7.2, "mean_absolute_difference_in_changes_between_members_as_percent_of_their_mean_size": 6.1}, "CCSD(T) against ωB97M-V": {"on_each_member's_sign": {"agree": 12, "disagree": 0}, "on_each_pair's_order": {"agree": 65, "disagree": 0, "too_close_to_tell": 1}, "mean_difference": -0.045, "mean_absolute_difference_as_percent_of_the_mean_size": 3.4, "mean_absolute_difference_in_changes_between_members_as_percent_of_their_mean_size": 3.5}}}, {"quantity": "the threshold at 0 K of dissociative ionisation, in eV", "methods_and_checks": ["A threshold is the least energy that an electron has to bring for the parts at rest, with no barrier or resonance calculated, and a negative one means that the step gives out energy. Single points in PySCF, in a triple-zeta basis with diffuse functions (quadruple zeta for CCSD(T)), on ωB97X-D3(BJ) structures, with a shared spin–orbit shift and, unless the value is vertical, zero-point energy. A member may never have been made. Each ion has the lowest form that any start reached. Other isomers weren't searched for, and may lie lower. The check that follows covers only the members that are marked as within it. On 16 measured thresholds of dissociative ionisation (of halomethanes, three hydrides and three carbonyls), ωB97M-V is off by a mean of 0.25 eV (2.1%), which passes the limit of 3% that was set beforehand, as do its trends."], "members": [{"member": "e⁻ + H2S → SH⁺ + H + 2 e⁻ (X = H)", "ωB97M-V": 14.25, "PBE0-D3(BJ)": 14.11, "r²SCAN-D4": 14.14, "B2GP-PLYP-D3(BJ)": 14.02, "CCSD(T)": 14.19}, {"member": "e⁻ + SF2 → SF⁺ + F + 2 e⁻ (X = F)", "ωB97M-V": 14.03, "PBE0-D3(BJ)": 13.83, "r²SCAN-D4": 13.83, "B2GP-PLYP-D3(BJ)": 13.76, "CCSD(T)": 13.91}, {"member": "e⁻ + SCl2 → SCl⁺ + Cl + 2 e⁻ (X = Cl)", "ωB97M-V": 12.21, "PBE0-D3(BJ)": 12.13, "r²SCAN-D4": 12.04, "B2GP-PLYP-D3(BJ)": 11.98, "CCSD(T)": 12.11}, {"member": "e⁻ + SBr2 → SBr⁺ + Br + 2 e⁻ (X = Br)", "ωB97M-V": 11.4, "PBE0-D3(BJ)": 11.41, "r²SCAN-D4": 11.33, "B2GP-PLYP-D3(BJ)": 11.28, "CCSD(T)": 11.39}, {"member": "e⁻ + SI2 → SI⁺ + I + 2 e⁻ (X = I)", "ωB97M-V": 10.58, "PBE0-D3(BJ)": 10.58, "r²SCAN-D4": 10.43, "B2GP-PLYP-D3(BJ)": 10.48, "CCSD(T)": 10.52}, {"member": "e⁻ + S(NH2)2 → H2NS⁺ + NH2 + 2 e⁻ (X = NH2, amido)", "ωB97M-V": 11.21, "PBE0-D3(BJ)": 11.35, "r²SCAN-D4": 11.25, "B2GP-PLYP-D3(BJ)": 11.15, "CCSD(T)": 11.11}, {"member": "e⁻ + S(NMe2)2 → S(NMe2)⁺ + NMe2 + 2 e⁻ (X = NMe2, dimethylamido)", "ωB97M-V": 9.77, "PBE0-D3(BJ)": 9.8, "r²SCAN-D4": 9.6, "B2GP-PLYP-D3(BJ)": 9.69, "CCSD(T)": 9.74}, {"member": "e⁻ + S(NEtMe)2 → S(NEtMe)⁺ + NEtMe + 2 e⁻ (X = NEtMe, ethylmethylamido)", "ωB97M-V": 9.58, "PBE0-D3(BJ)": 9.58, "r²SCAN-D4": 9.36, "B2GP-PLYP-D3(BJ)": 9.5, "CCSD(T)": 9.56}, {"member": "e⁻ + S(NEt2)2 → S(NEt2)⁺ + NEt2 + 2 e⁻ (X = NEt2, diethylamido)", "ωB97M-V": 9.42, "PBE0-D3(BJ)": 9.38, "r²SCAN-D4": 9.15, "B2GP-PLYP-D3(BJ)": 9.34}, {"member": "e⁻ + S(OH)2 → S(OH)⁺ + OH + 2 e⁻ (X = OH, hydroxo)", "ωB97M-V": 12.6, "PBE0-D3(BJ)": 12.44, "r²SCAN-D4": 12.35, "B2GP-PLYP-D3(BJ)": 12.39, "CCSD(T)": 12.56}, {"member": "e⁻ + S(OMe)2 → S(OMe)⁺ + OCH3 + 2 e⁻ (X = OMe, methoxo)", "ωB97M-V": 11.61, "PBE0-D3(BJ)": 11.41, "r²SCAN-D4": 11.28, "B2GP-PLYP-D3(BJ)": 11.46, "CCSD(T)": 11.68}, {"member": "e⁻ + S(OEt)2 → S(OEt)⁺ + OEt + 2 e⁻ (X = OEt, ethoxo)", "note": "OEt keeps 1 imaginary mode, of up to 64i cm⁻¹, which pushing the atoms that way didn't remove.", "ωB97M-V": 11.34, "PBE0-D3(BJ)": 11.13, "r²SCAN-D4": 10.98, "B2GP-PLYP-D3(BJ)": 11.2, "CCSD(T)": 11.45}, {"member": "e⁻ + S(OiPr)2 → S(OiPr)⁺ + OiPr + 2 e⁻ (X = OiPr, isopropoxo)", "ωB97M-V": 11.21, "PBE0-D3(BJ)": 10.99, "r²SCAN-D4": 10.81, "B2GP-PLYP-D3(BJ)": 11.05, "CCSD(T)": 11.32}, {"member": "e⁻ + S(OtBu)2 → S(OtBu)⁺ (as loosely held pieces) + OtBu + 2 e⁻ (X = OtBu, tert-butoxo)", "note": "S(OtBu)⁺ has 1 stretched or broken C–O bond (2.71 Å). Without the long bond, its pieces are SO (Hirshfeld charge +0.09) and C4H9 (Hirshfeld charge +0.91). So this value isn't comparable with an intact ion's.", "ωB97M-V": 10.66, "PBE0-D3(BJ)": 10.43, "r²SCAN-D4": 10.21, "B2GP-PLYP-D3(BJ)": 10.52}], "agreement": {"margin": 0.05, "all methods": {"on_each_member's_sign": {"agree": 14, "disagree": 0}, "on_each_pair's_order": {"agree": 85, "disagree": 4, "too_close_to_tell": 2}}, "PBE0-D3(BJ) against ωB97M-V": {"on_each_member's_sign": {"agree": 14, "disagree": 0}, "on_each_pair's_order": {"agree": 87, "disagree": 2, "too_close_to_tell": 2}, "mean_difference": -0.0929, "mean_absolute_difference_as_percent_of_the_mean_size": 1.0, "mean_absolute_difference_in_changes_between_members_as_percent_of_their_mean_size": 8.0}, "r²SCAN-D4 against ωB97M-V": {"on_each_member's_sign": {"agree": 14, "disagree": 0}, "on_each_pair's_order": {"agree": 86, "disagree": 2, "too_close_to_tell": 3}, "mean_difference": -0.222, "mean_absolute_difference_as_percent_of_the_mean_size": 2.0, "mean_absolute_difference_in_changes_between_members_as_percent_of_their_mean_size": 9.3}, "B2GP-PLYP-D3(BJ) against ωB97M-V": {"on_each_member's_sign": {"agree": 14, "disagree": 0}, "on_each_pair's_order": {"agree": 88, "disagree": 0, "too_close_to_tell": 3}, "mean_difference": -0.146, "mean_absolute_difference_as_percent_of_the_mean_size": 1.3, "mean_absolute_difference_in_changes_between_members_as_percent_of_their_mean_size": 4.6}, "CCSD(T) against ωB97M-V": {"on_each_member's_sign": {"agree": 12, "disagree": 0}, "on_each_pair's_order": {"agree": 64, "disagree": 1, "too_close_to_tell": 1}, "mean_difference": -0.0208, "mean_absolute_difference_as_percent_of_the_mean_size": 0.6, "mean_absolute_difference_in_changes_between_members_as_percent_of_their_mean_size": 5.4}}}, {"quantity": "the threshold at 0 K of dissociative attachment, with the electron on what remains, in eV", "methods_and_checks": ["A threshold is the least energy that an electron has to bring for the parts at rest, with no barrier or resonance calculated, and a negative one means that the step gives out energy. Single points in PySCF, in a triple-zeta basis with diffuse functions (quadruple zeta for CCSD(T)), on ωB97X-D3(BJ) structures, with a shared spin–orbit shift and, unless the value is vertical, zero-point energy. A member may never have been made. Each ion has the lowest form that any start reached. Other isomers weren't searched for, and may lie lower. Thresholds of attachment aren't checked against measurements."], "members": [{"member": "e⁻ + H2S → SH⁻ + H (X = H)", "ωB97M-V": 1.59, "PBE0-D3(BJ)": 1.56, "r²SCAN-D4": 1.56, "B2GP-PLYP-D3(BJ)": 1.55, "CCSD(T)": 1.59}, {"member": "e⁻ + SF2 → SF⁻ + F (X = F)", "ωB97M-V": 1.65, "PBE0-D3(BJ)": 1.61, "r²SCAN-D4": 1.68, "B2GP-PLYP-D3(BJ)": 1.54, "CCSD(T)": 1.56}, {"member": "e⁻ + SCl2 → SCl⁻ + Cl (X = Cl)", "ωB97M-V": 0.15, "PBE0-D3(BJ)": 0.25, "r²SCAN-D4": 0.25, "B2GP-PLYP-D3(BJ)": 0.05, "CCSD(T)": 0.03}, {"member": "e⁻ + SBr2 → SBr⁻ + Br (X = Br)", "ωB97M-V": -0.5, "PBE0-D3(BJ)": -0.3, "r²SCAN-D4": -0.28, "B2GP-PLYP-D3(BJ)": -0.46, "CCSD(T)": -0.52}, {"member": "e⁻ + SI2 → SI⁻ + I (X = I)", "ωB97M-V": -1.03, "PBE0-D3(BJ)": -0.82, "r²SCAN-D4": -0.86, "B2GP-PLYP-D3(BJ)": -0.92, "CCSD(T)": -1.01}, {"member": "e⁻ + S(NH2)2 → H2NS⁻ + NH2 (X = NH2, amido)", "ωB97M-V": 1.5, "PBE0-D3(BJ)": 1.55, "r²SCAN-D4": 1.39, "B2GP-PLYP-D3(BJ)": 1.43, "CCSD(T)": 1.38}, {"member": "e⁻ + S(NMe2)2 → S(NMe2)⁻ + NMe2 (X = NMe2, dimethylamido)", "ωB97M-V": 0.91, "PBE0-D3(BJ)": 0.93, "r²SCAN-D4": 0.73, "B2GP-PLYP-D3(BJ)": 0.9, "CCSD(T)": 0.88}, {"member": "e⁻ + S(NEtMe)2 → S(NEtMe)⁻ + NEtMe (X = NEtMe, ethylmethylamido)", "ωB97M-V": 0.81, "PBE0-D3(BJ)": 0.83, "r²SCAN-D4": 0.62, "B2GP-PLYP-D3(BJ)": 0.81, "CCSD(T)": 0.79}, {"member": "e⁻ + S(NEt2)2 → S(NEt2)⁻ + NEt2 (X = NEt2, diethylamido)", "ωB97M-V": 0.75, "PBE0-D3(BJ)": 0.75, "r²SCAN-D4": 0.54, "B2GP-PLYP-D3(BJ)": 0.74}, {"member": "e⁻ + S(OH)2 → S(OH)⁻ + OH (X = OH, hydroxo)", "ωB97M-V": 1.59, "PBE0-D3(BJ)": 1.6, "r²SCAN-D4": 1.56, "B2GP-PLYP-D3(BJ)": 1.52, "CCSD(T)": 1.52}, {"member": "e⁻ + S(OMe)2 → S(OMe)⁻ + OCH3 (X = OMe, methoxo)", "ωB97M-V": 1.05, "PBE0-D3(BJ)": 1.0, "r²SCAN-D4": 0.94, "B2GP-PLYP-D3(BJ)": 1.07, "CCSD(T)": 1.07}, {"member": "e⁻ + S(OEt)2 → S(OEt)⁻ + OEt (X = OEt, ethoxo)", "note": "OEt keeps 1 imaginary mode, of up to 64i cm⁻¹, which pushing the atoms that way didn't remove.", "ωB97M-V": 1.02, "PBE0-D3(BJ)": 0.98, "r²SCAN-D4": 0.92, "B2GP-PLYP-D3(BJ)": 1.05, "CCSD(T)": 1.07}, {"member": "e⁻ + S(OiPr)2 → S(OiPr)⁻ + OiPr (X = OiPr, isopropoxo)", "ωB97M-V": 1.14, "PBE0-D3(BJ)": 1.1, "r²SCAN-D4": 1.03, "B2GP-PLYP-D3(BJ)": 1.16, "CCSD(T)": 1.17}, {"member": "e⁻ + S(OtBu)2 → S(OtBu)⁻ + OtBu (X = OtBu, tert-butoxo)", "ωB97M-V": 1.19, "PBE0-D3(BJ)": 1.14, "r²SCAN-D4": 1.09, "B2GP-PLYP-D3(BJ)": 1.21}], "agreement": {"margin": 0.05, "all methods": {"on_each_member's_sign": {"agree": 13, "disagree": 0, "too_close_to_tell": 1}, "on_each_pair's_order": {"agree": 83, "disagree": 0, "too_close_to_tell": 8}}, "PBE0-D3(BJ) against ωB97M-V": {"on_each_member's_sign": {"agree": 14, "disagree": 0}, "on_each_pair's_order": {"agree": 83, "disagree": 0, "too_close_to_tell": 8}, "mean_difference": 0.0257, "mean_absolute_difference_as_percent_of_the_mean_size": 5.8, "mean_absolute_difference_in_changes_between_members_as_percent_of_their_mean_size": 10.8}, "r²SCAN-D4 against ωB97M-V": {"on_each_member's_sign": {"agree": 14, "disagree": 0}, "on_each_pair's_order": {"agree": 88, "disagree": 0, "too_close_to_tell": 3}, "mean_difference": -0.0464, "mean_absolute_difference_as_percent_of_the_mean_size": 11.4, "mean_absolute_difference_in_changes_between_members_as_percent_of_their_mean_size": 17.4}, "B2GP-PLYP-D3(BJ) against ωB97M-V": {"on_each_member's_sign": {"agree": 13, "disagree": 0, "too_close_to_tell": 1}, "on_each_pair's_order": {"agree": 86, "disagree": 0, "too_close_to_tell": 5}, "mean_difference": -0.0121, "mean_absolute_difference_as_percent_of_the_mean_size": 4.4, "mean_absolute_difference_in_changes_between_members_as_percent_of_their_mean_size": 8.0}, "CCSD(T) against ωB97M-V": {"on_each_member's_sign": {"agree": 11, "disagree": 0, "too_close_to_tell": 1}, "on_each_pair's_order": {"agree": 62, "disagree": 0, "too_close_to_tell": 4}, "mean_difference": -0.0292, "mean_absolute_difference_as_percent_of_the_mean_size": 4.6, "mean_absolute_difference_in_changes_between_members_as_percent_of_their_mean_size": 7.2}}}]}